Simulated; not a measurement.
{"formula": "KAm2F8", "space_group": "C2/m", "property": "electric field gradients and quadrupole couplings", "method": {"name": "r²SCAN", "program": "dft", "known_error": "In our tests on 74 crystals, none a known magnet or with a U, 83 quadrupole couplings lay typically 10% from the measured ones, but small ones can be far off, and in four salts with nearly degenerate d orbitals Fe's Mössbauer splittings were mostly 1.6 to 3 times too large."}, "notes": ["The gradients are for atoms at rest. Vzz is the tensor's principal value of largest size. A coupling is the size of eQVzz/h, for the isotope's tabulated quadrupole moment Q (Stone, IAEA, INDC(NDS)-0833, 2021). A site's number counts its element's sites in the structure's order.", "Spin–orbit coupling is left out, which can move the gradients at and beside Am. In our tests it moved some heavy elements' by next to nothing, and Bi's in Bi₂Se₃ by over half.", "The gradients are those of the magnetic state, whose order, uneven filling of the orbitals or slight distortion can give a site a gradient or an asymmetry that the structure's symmetry forbids. Where it makes a site's atoms differ, the largest is given. An NQR line leaves out the hyperfine field of that order, which would split it.", "The remaining notes are on the crystal's structure and ground state.", "Nearly all the compounds of Am from which the hull is built are copies of like elements' compounds, so a missing competing phase is likelier than usual.", "A partly filled 5f shell has several states in r²SCAN, and a calculation can end in one that is up to 0.1 eV per atom above the lowest, with another gap and another ranking of the magnetic orders. In our tests against measurement, r²SCAN bound trivalent americium too weakly, by about 0.8 eV for each Am atom, and tetravalent by 0.4. So it can make americium divalent where it really isn't.", "r²SCAN can give a metal moments that are too large, or that the real one lacks, and can choose the wrong order."], "caution": "Some of these results are doubtful; see the notes after them.", "structure": {"cell": {"a": 7.021, "b": 10.853, "c": 4.399, "beta": 98.51}, "sites": [["K", "2a", 0, 0, 0], ["Am", "4h", 0, 0.3254, 0.5], ["F", "4g", 0, 0.2651, 0], ["F", "4i", 0.3906, 0, 0.2338], ["F", "8j", 0.1918, 0.1456, 0.5794]], "relaxed_in": "r²SCAN", "starting_structure": "a guess, made by putting other elements into another crystal's structure, with its cell estimated from like compounds, by learned potentials and a fit to DFT's volumes"}, "values": {"sites": {"K": {"Vzz_1e21_V_per_m2": -0.63, "asymmetry": 0.5, "Vzz_axis": "at 29° to its shortest bond (to F)", "isotope": "39K", "quadrupole_coupling_size_MHz": 0.913, "highest_NQR_line_MHz": 0.475}, "Am": {"Vzz_1e21_V_per_m2": null}, "F1": {"Vzz_1e21_V_per_m2": 4.62, "asymmetry": 0.37}, "F2": {"Vzz_1e21_V_per_m2": -4.1, "asymmetry": 0.48}, "F3": {"Vzz_1e21_V_per_m2": 3.9, "asymmetry": 0.8}}}, "ground_state": {"method": "r²SCAN", "program": "dft", "energy_above_hull_meV_per_atom": 0, "magnetic_order": "ferromagnetic", "kind_of_order_is_decided_in_this_method": false}, "notes_on_the_results": {"notes": ["In 10²¹ V/m², Vzz comes out as +23.2 (asymmetry 0.47) at Am. That isn't given as a value, since the f shell may be partly filled, and this calculation can't be relied on for which of its orbitals are filled.", "At F1, F2 and F3, a coarser mesh of k-points may change the gradient by up to a quarter, or by 0.04 × 10²¹ V/m² where it is small.", "The remaining notes are on the crystal's structure and ground state.", "The ground state's moments on americium are the spins alone, without the orbital moments that spin–orbit coupling brings. The real moments on americium, and their order, may be quite different, or they may vanish.", "The magnetic order is undecided, since the lowest states are too close to rank with confidence.", "The ground state's Fermi level lies about 0.1 eV below a gap of about 0.6 eV, with 1 hole between them for every 11 atoms. r²SCAN puts the filled 5f levels of americium too high and the empty ones too low, which can close a gap, and then makes its magnetic order unreliable. Such salts are usually insulators, so the real crystal may well have a gap."]}, "run_times": {"this_property": ["r²SCAN single point with electric field gradients, 2 runs (11 atoms, spin-polarised): 79 s (588 k-points) and 99 s (1,080 k-points) on 16 vCPUs (Intel Xeon)."]}}